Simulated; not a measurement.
{"formula": "Rb2NaGeBr5", "space_group": "Cmc2_1", "property": "spin–orbit splittings at the band edges", "method": {"name": "r²SCAN with spin–orbit coupling", "program": "dft", "known_error": "In our tests on 11 semiconductors with no atom heavier than tellurium, r²SCAN's split-off energies were typically 5% under the measured ones (in Carrier and Wei, arXiv:cond-mat/0403409), while its gaps are usually too narrow, and its spin splittings have had only one test against measurement (Sakano et al., arXiv:1205.3005)."}, "notes": ["The bands, and so the gap, were made self-consistent with spin–orbit coupling, with no atom moved.", "Coordinates of k are in the reciprocal axes of the conventional cell.", "The remaining notes are on the crystal's structure and ground state.", "The gap of a halide in r²SCAN+rVV10 is typically 25 to 35% too narrow, by our tests."], "values": {"r²SCAN_gap_without_the_coupling_eV": 2.51, "r²SCAN_gap_with_the_coupling_eV": 2.44, "valence_top_at": "near k = (0.49, 0.57, 0)", "conduction_bottom_at": "near k = (0.22, 0.22, 0)", "valence_spin_splitting_meV": 3, "valence_spin_splitting_coefficient_α_eV_Å": 0.13, "conduction_spin_splitting_meV": 110}, "structure": {"cell": {"a": 4.804, "b": 18.554, "c": 13.336}, "sites": [["Rb", "4a", 0, 0.1113, 0], ["Rb", "4a", 0, 0.1431, 0.3729], ["Na", "4a", 0, 0.215, 0.6569], ["Ge", "4a", 0, 0.4633, 0.2357], ["Br", "4a", 0, 0.055, 0.6396], ["Br", "4a", 0, 0.2877, 0.0261], ["Br", "4a", 0, 0.3305, 0.3074], ["Br", "4a", 0, 0.3705, 0.6845], ["Br", "4a", 0, 0.4898, 0.9196]], "relaxed_in": "r²SCAN+rVV10", "starting_structure": "a calculated one from the Alexandria database"}, "ground_state": {"method": "r²SCAN+rVV10", "program": "dft", "energy_above_hull_meV_per_atom": 57, "magnetic_order": "none"}, "notes_on_the_results": {"notes": ["Without the coupling, neither edge is a threefold level that lies clear of the other bands, so no split-off energy is given.", "Spins at the valence edge: the band's two branches lie 3.1 meV apart. The edge lies 0.025 Å⁻¹ from the zone-boundary point k = (0.5, 0.5, 0), where time reversal makes them meet, and under 1 meV higher than the band there. Near that point they part by 2αk, with a linear coefficient α of 0.13 eV Å roughly along [1 0 0] and next to nothing across it. The edge's offset is partly in a direction with less splitting, and parts the levels only as 0.012 Å⁻¹ would at the largest α. The spins keep mostly to one axis, along [2 3 0]. Their component along it makes up 100% of their squared length, with each direction of k weighted by its splitting squared. The points that are equivalent to it, or nearly, have other axes, and over them all the share is 97%. Rashba's pattern makes up 47% of the spins' squared length, with the same weights.", "Spins at the conduction edge: the band's two branches lie 105 meV apart, with their spins along [0 1 0]. The edge is a valley away from the k-points at which time reversal makes them meet, so it has no linear coefficient. Of such points the band comes nearest to the edge at the zone-boundary point k = (0, 1, 0), 284 meV higher, near which its branches part by 2αk, with α of 0.22 eV Å along [1 0 0] and next to nothing across it."]}, "run_times": {"this_property": ["r²SCAN single point, 2 runs (18 atoms): 30 s (20 k-points) and 50 s (80 k-points) on 4 vCPUs (Intel Xeon).", "r²SCAN single point with band energies, 2 runs (18 atoms, 20 k-points): 11 s (bands at 30 k-points) and 26 s (bands at 54 k-points) on 16 vCPUs (Intel Xeon).", "r²SCAN single point with band energies (18 atoms, 20 k-points, bands at 14 k-points): 40 s on 4 vCPUs (Intel Xeon).", "r²SCAN+SOC single point with band energies (18 atoms, 20 k-points, with a search for the band edges over many further k-points): 2.1 min on 16 vCPUs (Intel Xeon).", "Together these used 51 vCPU-minutes."]}}